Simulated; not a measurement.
{"formula": "RhP2", "space_group": "P2_1/c", "property": "vacancy", "of": {"defect": "Rh vacancy", "ends_as": "P on Rh's site beside a vacancy of P", "charge": 0}, "method": {"name": "r²SCAN supercell, relaxed in a fixed cell", "program": "dft", "known_error": "In 25 pure metals the vacancy's energy was 0.3 eV from the measured one on average and up to 1.1 eV off, and five vacancies other than O's in compounds with a gap were 0.2 to 1.1 eV too low; no alloy or metallic compound was checked, and of magnetic compounds only two oxides, whose O vacancies were 0.3 and 0.9 eV too high."}, "notes": ["It is in a supercell of 72 atoms that repeats every 10.9 Å.", "In the compound the chemical potential of Rh is at most its element's, and wherever it is lower, the vacancy costs less by as much.", "Only the neutral defect was calculated, though in a crystal with a gap a charged one may cost less."], "caution": "The crystal's structure or ground state is in some doubt; see the notes after the results.", "structure": {"cell": {"a": 5.766, "b": 5.81, "c": 5.858, "beta": 112.47}, "sites": [["Rh", "4e", 0.2278, 0.0016, 0.2105], ["P", "4e", 0.1656, 0.1226, 0.813], ["P", "4e", 0.3398, 0.6198, 0.1335]], "relaxed_in": "r²SCAN", "starting_structure": "a calculated one from the Materials Project"}, "values": {"formation_energy_with_its_atom_put_in_its_element_eV": 5.19, "the_same_with_no_atom_moved_eV": 6.09, "element_as": "fcc Rh (space group Fm-3m)", "change_of_net_moment_muB": 0.9}, "ground_state": {"method": "r²SCAN", "program": "dft", "energy_above_hull_meV_per_atom": 0, "magnetic_order": "none"}, "notes_on_the_results": {"notes": ["Relaxing moves the nearest atoms: 6 P by between 2.06 Å inwards and 0.12 Å outwards. That counts only the distance from the site, and the whole move is up to 2.60 Å. One P atom moves into the empty site and leaves its own, so the defect is an antisite beside a vacancy of P. The distances that shorten by 0.4 Å or more, to under 3.6 Å, are 1 P–P from 4.72 to 2.22 Å, 2 P–P from 3.35 to 2.36 Å, 1 P–P from 3.43 to 2.33 Å, 1 P–P from 3.41 to 2.44 Å, 1 P–Rh from 3.82 to 3.30 Å, 1 P–Rh from 4.30 to 3.41 Å and 2 more, which may include new bonds.", "The crystal's gap in r²SCAN is 0.45 eV, and the vacancy leaves 1.0 electrons in it, about 0.2 eV above the valence band, and 1.0 empty states in it, about 0.3 eV above the valence band.", "A learned potential (PET-OMat) gave DFT its first guess, and found no other low minimum by pushing the atoms around this vacancy. Eight further starting structures for DFT had a new bond between two of the vacancy's anions, or one anion moved into the empty site. One of the second kind gave the lowest form. Also relaxed: the same site from a starting structure with an anion in the empty site, 0.60 eV higher (its largest move is P's 2.50 Å, its shortest new contact is P–P at 2.21 Å and its highest filled level lies about 0.2 eV above the valence band); the same site from its first guess, 0.61 eV higher (its largest move is P's 0.30 Å, its shortest new contact is P–P at 2.50 Å and its highest filled level lies about 0.1 eV above the valence band); the same site from a starting structure with an anion in the empty site, 0.62 eV higher (its largest move is P's 2.63 Å, its shortest new contact is P–P at 2.23 Å and its highest filled level lies about 0.4 eV above the valence band); the same site from a starting structure with an anion in the empty site, 0.75 eV higher.", "The remaining notes are on the crystal's structure and ground state.", "In r²SCAN, a gap as narrow as this crystal's is often half the real one, or less."]}, "run_times": {"this_property": ["The learned potential PET-OMat, relaxations of a supercell with a vacancy (71 atoms, 1 defect position): 39 s on 16 vCPUs (Intel Xeon).", "r²SCAN relaxation in a fixed cell, 14 runs (12 k-points): from 31 s (71 atoms, 5 steps) to 90 s (71 atoms, spin-polarised, 5 steps) on 16 vCPUs (AMD EPYC), summing to 15 min.", "r²SCAN single point, 24 runs: from 10 s (12 atoms, 288 k-points) to 3.3 min (71 atoms, 48 k-points, spin-polarised) on 16 vCPUs, summing to 31 min.", "r²SCAN single point (12 atoms, 72 k-points): 8 s on 4 vCPUs (AMD EPYC).", "Together these used 12 vCPU-hours.", "Its runs, timed or not, include those on the perfect crystal, but not any shared ones behind its element's energy."]}}